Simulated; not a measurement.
{"formula": "Y2Rh3IrGa4", "space_group": "P-4m2", "property": "optical response and colour of a metal", "method": {"name": "r²SCAN", "program": "dft", "known_error": "In our tests on 21 metals, its reflectance near 633 nm missed the measured one by 4 percentage points in the median, but by 19 to 28 in copper, TiN and AuAl₂, and in an earlier test by 38 in VN."}, "notes": ["The spectrum is that of independent particles, without local fields or spin–orbit coupling. The free electrons' damping isn't calculated, but taken as 0.1 eV. The transitions between bands are smeared by 0.1 eV, and their lifetimes, which would smooth peaks and dips, are left out.", "A reflectance is a flat surface's at normal incidence, and the colour is that of its mirror reflection in daylight. They and ε are means over polarisations. The film is free-standing and has that mean ε, and the sunlight is AM1.5G. The sphere is far smaller than the wavelength, and a value for a range is a mean over photon energy.", "The lowest plasmon is taken as the first energy at which ε₁ rises through zero with an ε₂ under 2, or under 5 if that zero is sharp. The strongest peak of energy loss can lie far higher. Over 8 eV ε₁ often grazes zero, so the plasmon can be many eV wide, and another zero could have counted. Its energy hasn't been tested against measurement."], "values": {"unscreened_plasma_energy_of_free_electrons_eV": 4.21, "least_unscreened_plasma_energy_over_polarisations_eV": 3.39, "polarisation_of_plasmon_and_onset": "across c", "lowest_plasmon_eV": 13.84, "interband_onset_eV": null, "reflectance_percent": {"450 nm": 56, "550 nm": 53, "633 nm": 54, "650 nm": 56}, "permittivity_at_633_nm": {"ε1": -3.1, "ε2": 16}, "interband_ε2": {"0.5 eV": 63, "0.75 eV": 43, "1 eV": 39, "1.25 eV": 29, "1.5 eV": 27, "2 eV": 16, "3 eV": 10, "5 eV": 6.4}, "plasmonic_quality_−ε1/ε2_at_633_nm": 0.19, "colour_CIELAB": {"L*": 78, "a*": 1, "b*": -2, "C*": 2}, "sunlight_absorbed_by_an_opaque_piece_percent": 39, "daylight_through_a_10_nm_film_percent": 26, "width_of_hyperbolic_range_eV": 0.0, "absorption_of_a_small_sphere_in_water_um2_per_um3": {"400 to 700 nm": 18, "700 to 1350 nm": 5.1}, "mean_interband_ε2_from_800_to_2500_nm": 38}, "structure": {"cell": {"a": 4.243, "c": 9.886}, "sites": [["Y", "2g", 0, 0.5, 0.2336], ["Rh", "1a", 0, 0, 0], ["Rh", "2g", 0, 0.5, 0.6266], ["Ir", "1b", 0.5, 0.5, 0], ["Ga", "1c", 0.5, 0.5, 0.5], ["Ga", "1d", 0, 0, 0.5], ["Ga", "2g", 0, 0.5, 0.8717]], "relaxed_in": "r²SCAN", "starting_structure": "a calculated one from the Alexandria database"}, "ground_state": {"method": "r²SCAN", "program": "dft", "energy_above_hull_meV_per_atom": 15, "magnetic_order": "none"}, "notes_on_the_results": {"notes": ["The free electrons' plasma energy is 4.21 eV (4.6 across c and 3.4 along c). The plasmon is given for light polarised across c, where the crystal conducts best. That polarisation's ε₁ first rises through zero at 3.91 eV, but with an ε₂ of 6.3 that is too damped to count as a plasmon. The lowest zero that is sharp, or has little loss, is the plasmon at 13.84 eV.", "For light polarised across c, the ε₂ of the transitions between bands is already over 1 at 0.3 eV, the lowest energy that is looked at, so no onset is given. A clear window, in which it stays under 1 just above the plasmon, is looked for only where the plasmon lies under 5 eV.", "The absorption of a small sphere of it in water has no strong, clear peak between 0.5 and 5 eV, but rises to 56 μm² per μm³ by 5 eV. The sphere's plasmon needs ε₁ near −3.5 and a small ε₂.", "From 5.18 eV to 7.31 eV, ε₁ is negative for one polarisation and positive for another, and that is the widest of several such stretches. But to count as hyperbolic it has to be larger in size than ε₂ in both, and no such range is 0.05 eV wide. Within that stretch it comes nearest at 6.24 eV, where ε is 1.3 + 5.5i across c and −1.6 + 5.2i along c."]}, "run_times": {"this_property": ["r²SCAN single point with independent-particle optics (10 atoms, 300 k-points, 75-point k-mesh for the optics, 159 bands, k·p interpolation between the k-points): 83 s on 4 vCPUs (AMD EPYC)."]}}